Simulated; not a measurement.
{"material": "amorphous Si₀.₈Hf₀.₂O₁.₇₁N₀.₁₉ on 3C-SiC", "family": "amorphous insulators on silicon, germanium and other cubic channels", "design": {"channel": "3C-SiC", "host": "Si", "guest": "Hf", "share": 0.2, "nitrogen": 0.1}, "what": "one cell of amorphous Si₀.₈Hf₀.₂O₁.₇₁N₀.₁₉", "formula": "Hf8N8O68Si32", "method": "Quenched from the melt with the learned potential PET-MAD, which also gave the vibrations, and relaxed with its cell in r²SCAN (our DFT code). The gap with vibrations is from one snapshot, so its difference from the gap at rest is noisy. A gap is at Γ. It passes over one filled level for every 20 anions, and up to as many empty ones that are spread over fewer than ten atoms. The optical permittivity is from r²SCAN in VASP.", "check_against_measurements": {"summary": "This method failed its check, against internal photoemission from one group on 12 channels and photoemission from seven groups on silicon. Between channels, a change in the insulator's conduction edge over the channel's valence edge was 0.68 eV off (root mean square), where 0.5 was allowed and predicting no change gives 0.70. A change of insulator was 0.69 eV off for electrons, against 0.64, and 0.87 for holes, against 0.92. Without silica, both were about twice as far off as predicting no change. Against internal photoemission, the conduction edges of insulators other than silica lay 0.5 eV too low on silicon, on average, and 0.5 eV too high on germanium. Barriers for holes were 0.7 eV too high on average, and Al₂O₃'s and HfO₂'s on silicon 0.9 to 2.3 eV too high. Nine of the alloy channels weren't compared, SiGe among them. The channel's gap, which the barrier for electrons subtracts, is unchecked, as are the density, the permittivity and the bonds.", "properties": {}}, "caveats": ["By our own rule, a cell is partly crystallised if its cations' strongest Bragg peak is over half a perfect crystal's. Glassy ones have 0.15 to 0.4 of it, and some lie between.", "The hybrid's gaps of these glasses can miss those of real films by about 2 eV either way. Silica's is 9.9 eV against a measured 8.9 (Afanas'ev and Stesmans, 2000)."], "quench_ps": 13.8, "partly_crystallised": false, "density_g_cm3": 3.688, "optical_permittivity_zz": 2.703, "gap_ev": {"r2scan": 5.231, "hse06": 6.36, "dielectric_dependent_pbe0": 8.31, "dielectric_dependent_pbe0_with_vibrations": 7.151}, "cations": {"Hf": {"anions_around": 5.75, "median_bond_angstrom": 2.091}, "Si": {"anions_around": 4.0, "median_bond_angstrom": 1.628}}, "largest_force_left_ev_angstrom": 0.057, "structure_from_learned_potential": {"lattice_angstrom": [[11.685, 0.0, 0.0], [0.0, 11.685, 0.0], [0.0, 0.0, 11.685]], "sites_fractional": [["O", 0.7302, 0.8443, 0.1852], ["Si", 0.028, 0.5074, 0.757], ["O", 0.2493, 0.1248, 0.4671], ["Si", 0.861, 0.3105, 0.7908], ["Si", 0.2465, 0.722, 0.9902], ["O", 0.0935, 0.297, 0.489], ["O", 0.9672, 0.3375, 0.2983], ["Si", 0.7296, 0.2894, 0.4451], ["Hf", 0.8307, 0.9601, 0.8842], ["O", 0.4874, 0.1435, 0.737], ["O", 0.7054, 0.8316, 0.8652], ["O", 0.1614, 0.8948, 0.794], ["N", 0.5433, 0.5685, 0.5943], ["O", 0.5457, 0.7926, 0.0195], ["Si", 0.4487, 0.0645, 0.8421], ["N", 0.2529, 0.3961, 0.0505], ["O", 0.5293, 0.6361, 0.1719], ["Si", 0.9435, 0.3109, 0.0531], ["O", 0.7686, 0.003, 0.0316], ["O", 0.9514, 0.9829, 0.7454], ["O", 0.726, 0.2745, 0.3062], ["Si", 0.3692, 0.3768, 0.6364], ["O", 0.9524, 0.896, 0.3244], ["Si", 0.4004, 0.3805, 0.0507], ["O", 0.1151, 0.0491, 0.2577], ["O", 0.9056, 0.2923, 0.9222], ["Si", 0.9817, 0.3539, 0.4333], ["Hf", 0.6107, 0.8797, 0.7206], ["O", 0.0811, 0.1418, 0.8428], ["Si", 0.115, 0.7811, 0.5029], ["O", 0.1768, 0.2661, 0.2304], ["Hf", 0.4815, 0.5216, 0.7816], ["Si", 0.5343, 0.4695, 0.4902], ["O", 0.9103, 0.2039, 0.715], ["N", 0.3252, 0.5103, 0.6917], ["Si", 0.5525, 0.158, 0.0656], ["O", 0.5123, 0.5268, 0.3653], ["O", 0.1553, 0.499, 0.2627], ["O", 0.5868, 0.0487, 0.1498], ["O", 0.1096, 0.6919, 0.393], ["Si", 0.1795, 0.2087, 0.5538], ["O", 0.0998, 0.1199, 0.6244], ["Si", 0.8585, 0.9936, 0.3644], ["O", 0.7171, 0.0313, 0.773], ["Si", 0.2733, 0.9875, 0.4854], ["O", 0.5781, 0.9829, 0.3758], ["Si", 0.0062, 0.8405, 0.0077], ["Si", 0.1317, 0.5549, 0.3917], ["O", 0.4212, 0.4406, 0.1759], ["O", 0.011, 0.6397, 0.7861], ["O", 0.5164, 0.7682, 0.4442], ["N", 0.8374, 0.3782, 0.1246], ["Si", 0.5253, 0.5123, 0.2305], ["Si", 0.4856, 0.8794, 0.3652], ["O", 0.0998, 0.5064, 0.6397], ["O", 0.4641, 0.9282, 0.8067], ["O", 0.1464, 0.8235, 0.0101], ["O", 0.7459, 0.6845, 0.0293], ["O", 0.7741, 0.9612, 0.467], ["Si", 0.0565, 0.9845, 0.3635], ["O", 0.4491, 0.4481, 0.9407], ["O", 0.317, 0.0697, 0.8734], ["O", 0.4424, 0.2463, 0.0717], ["O", 0.9388, 0.7788, 0.1087], ["N", 0.6788, 0.1717, 0.513], ["O", 0.9962, 0.9778, 0.9923], ["O", 0.1692, 0.6078, 0.0004], ["O", 0.3375, 0.734, 0.093], ["O", 0.475, 0.8426, 0.2328], ["Si", 0.6448, 0.728, 0.9447], ["Si", 0.1206, 0.1528, 0.1673], ["Si", 0.6543, 0.0316, 0.4806], ["N", 0.149, 0.9153, 0.4507], ["O", 0.2354, 0.5332, 0.4781], ["O", 0.0004, 0.1962, 0.1076], ["O", 0.9611, 0.0782, 0.4134], ["O", 0.9938, 0.7951, 0.5709], ["O", 0.8599, 0.3236, 0.49], ["Hf", 0.3171, 0.8337, 0.7257], ["Si", 0.7122, 0.9837, 0.1566], ["Si", 0.1702, 0.3896, 0.1716], ["Si", 0.5535, 0.7079, 0.5667], ["O", 0.3085, 0.7306, 0.8689], ["O", 0.1063, 0.4442, 0.8553], ["O", 0.2025, 0.1059, 0.0696], ["O", 0.3101, 0.9598, 0.6139], ["O", 0.2672, 0.2818, 0.6329], ["N", 0.2019, 0.7247, 0.6169], ["O", 0.7878, 0.0443, 0.2568], ["O", 0.4687, 0.7697, 0.6648], ["O", 0.3661, 0.9391, 0.3969], ["O", 0.7252, 0.2965, 0.7735], ["O", 0.8383, 0.6279, 0.2267], ["Si", 0.7131, 0.3306, 0.1793], ["Hf", 0.0304, 0.8007, 0.7347], ["Hf", 0.645, 0.1687, 0.6916], ["Si", 0.011, 0.1103, 0.7285], ["O", 0.9117, 0.4324, 0.7468], ["O", 0.0053, 0.4976, 0.4212], ["O", 0.6606, 0.2434, 0.0856], ["O", 0.6523, 0.3971, 0.4819], ["N", 0.0466, 0.4236, 0.0832], ["O", 0.5905, 0.6383, 0.8569], ["O", 0.5913, 0.9964, 0.5989], ["Si", 0.8091, 0.7347, 0.1433], ["Hf", 0.9345, 0.4859, 0.2188], ["O", 0.9342, 0.8106, 0.8887], ["O", 0.6724, 0.7672, 0.6116], ["Hf", 0.1646, 0.0277, 0.9268], ["Si", 0.4709, 0.7526, 0.1295], ["Si", 0.1494, 0.4727, 0.9811], ["Si", 0.2212, 0.574, 0.614], ["O", 0.6402, 0.4461, 0.1957], ["O", 0.4827, 0.3635, 0.719], ["O", 0.4258, 0.3819, 0.5091], ["O", 0.5385, 0.0964, 0.9433]]}, "structure_after_r2scan": {"lattice_angstrom": [[11.769, 0.0, -0.318], [0.0, 11.389, 0.061], [-0.318, 0.061, 11.855]], "sites_fractional": [["O", 0.7368, 0.8441, 0.1832], ["Si", 0.0364, 0.5153, 0.7602], ["O", 0.2411, 0.1194, 0.464], ["Si", 0.8627, 0.3219, 0.7867], ["Si", 0.2414, 0.7243, 0.987], ["O", 0.0962, 0.2963, 0.4908], ["O", 0.9658, 0.3255, 0.2977], ["Si", 0.7307, 0.2991, 0.4438], ["Hf", 0.8215, 0.9727, 0.885], ["O", 0.4781, 0.1286, 0.7342], ["O", 0.6929, 0.843, 0.8718], ["O", 0.1569, 0.8954, 0.782], ["N", 0.5467, 0.5695, 0.5958], ["O", 0.544, 0.8018, 0.0253], ["Si", 0.4438, 0.061, 0.8458], ["N", 0.2524, 0.391, 0.0592], ["O", 0.5195, 0.6377, 0.1678], ["Si", 0.9375, 0.3082, 0.0513], ["O", 0.772, 0.011, 0.0339], ["O", 0.9421, 0.9925, 0.7411], ["O", 0.7264, 0.2771, 0.3077], ["Si", 0.3828, 0.3656, 0.6297], ["O", 0.9419, 0.8872, 0.3361], ["Si", 0.3976, 0.3691, 0.052], ["O", 0.1023, 0.0287, 0.2495], ["O", 0.9008, 0.2942, 0.9194], ["Si", 0.9815, 0.346, 0.4304], ["Hf", 0.5995, 0.8959, 0.7235], ["O", 0.0831, 0.1463, 0.8411], ["Si", 0.1233, 0.77, 0.5043], ["O", 0.1734, 0.2506, 0.2306], ["Hf", 0.4891, 0.5075, 0.7883], ["Si", 0.539, 0.4758, 0.4875], ["O", 0.9163, 0.221, 0.7093], ["N", 0.3385, 0.4954, 0.6915], ["Si", 0.5494, 0.1559, 0.0662], ["O", 0.5064, 0.5304, 0.3619], ["O", 0.1553, 0.4872, 0.2665], ["O", 0.5906, 0.0439, 0.1464], ["O", 0.1167, 0.6825, 0.3932], ["Si", 0.1807, 0.2018, 0.554], ["O", 0.0999, 0.1191, 0.6276], ["Si", 0.8584, 0.9964, 0.3704], ["O", 0.7098, 0.0506, 0.7747], ["Si", 0.2744, 0.9812, 0.4853], ["O", 0.5783, 0.9933, 0.3757], ["Si", 0.9989, 0.8423, 0.9968], ["Si", 0.1351, 0.5428, 0.3934], ["O", 0.4371, 0.4268, 0.1728], ["O", 0.0278, 0.6518, 0.7872], ["O", 0.5275, 0.7733, 0.4489], ["N", 0.8364, 0.377, 0.1226], ["Si", 0.5296, 0.5136, 0.2312], ["Si", 0.4888, 0.8845, 0.3684], ["O", 0.1073, 0.5032, 0.6484], ["O", 0.457, 0.9203, 0.8166], ["O", 0.1391, 0.8269, 0.9963], ["O", 0.7419, 0.6851, 0.0293], ["O", 0.7765, 0.9773, 0.4724], ["Si", 0.0536, 0.9737, 0.3625], ["O", 0.4432, 0.4305, 0.9383], ["O", 0.3163, 0.0707, 0.8811], ["O", 0.4309, 0.2297, 0.0726], ["O", 0.9394, 0.7833, 0.1006], ["N", 0.672, 0.1872, 0.5153], ["O", 0.9912, 0.9832, 0.9798], ["O", 0.1679, 0.6083, 0.0131], ["O", 0.3347, 0.7525, 0.0874], ["O", 0.475, 0.847, 0.2374], ["Si", 0.6366, 0.736, 0.9492], ["Si", 0.1129, 0.1378, 0.164], ["Si", 0.6541, 0.0436, 0.4825], ["N", 0.1524, 0.9056, 0.448], ["O", 0.2347, 0.5102, 0.4846], ["O", 0.9935, 0.1881, 0.1038], ["O", 0.9695, 0.0774, 0.4116], ["O", 0.0051, 0.7851, 0.5684], ["O", 0.8637, 0.3235, 0.4882], ["Hf", 0.3146, 0.8251, 0.7234], ["Si", 0.7186, 0.9858, 0.155], ["Si", 0.1705, 0.378, 0.1739], ["Si", 0.5566, 0.7132, 0.5748], ["O", 0.2977, 0.7234, 0.8678], ["O", 0.1117, 0.4459, 0.8609], ["O", 0.1948, 0.0934, 0.071], ["O", 0.3082, 0.9584, 0.6159], ["O", 0.2804, 0.2706, 0.6265], ["N", 0.2208, 0.7129, 0.6074], ["O", 0.7898, 0.048, 0.2589], ["O", 0.4675, 0.7757, 0.6624], ["O", 0.3698, 0.9386, 0.4035], ["O", 0.7274, 0.3105, 0.7648], ["O", 0.8508, 0.6281, 0.2233], ["Si", 0.7142, 0.3373, 0.1819], ["Hf", 0.0157, 0.8165, 0.7308], ["Hf", 0.6257, 0.1901, 0.6877], ["Si", 0.0102, 0.1188, 0.7258], ["O", 0.9146, 0.4486, 0.7511], ["O", 0.0063, 0.4927, 0.4149], ["O", 0.6475, 0.2541, 0.0906], ["O", 0.6624, 0.4154, 0.4742], ["N", 0.0461, 0.418, 0.084], ["O", 0.578, 0.64, 0.8658], ["O", 0.589, 0.0073, 0.5943], ["Si", 0.8144, 0.7356, 0.1397], ["Hf", 0.942, 0.4817, 0.2189], ["O", 0.9196, 0.8128, 0.8809], ["O", 0.6707, 0.7776, 0.6309], ["Hf", 0.165, 0.0243, 0.9232], ["Si", 0.4682, 0.7625, 0.13], ["Si", 0.1478, 0.4707, 0.989], ["Si", 0.2294, 0.5614, 0.6156], ["O", 0.6523, 0.461, 0.2056], ["O", 0.5015, 0.3463, 0.7134], ["O", 0.4393, 0.3761, 0.5078], ["O", 0.5403, 0.1014, 0.9409]]}, "run_times": ["r²SCAN and HSE06 on the channel's crystal in our DFT code (8 atoms): 9 s on 16 vCPUs (AMD EPYC).", "melt, quench and vibrations of the glass with PET-MAD, 6 runs (116 atoms): 3,209 to 3,481 s each on 4 vCPUs (AMD EPYC).", "r²SCAN relaxation of the glass in our DFT code, 6 runs (116 atoms): 228 to 942 s each on 16 vCPUs (AMD EPYC, Intel Xeon).", "levels of the glass in our DFT code, once with HSE06 and twice with dielectric-dependent PBE0, 6 runs (116 atoms): 462 to 1,252 s each on 16 vCPUs (AMD EPYC, Intel Xeon).", "melt and quench of the insulator on the channel with PET-MAD, 10 runs (236 atoms): 994 to 2,784 s each on 16 vCPUs (AMD EPYC).", "r²SCAN relaxation of the stack in our DFT code, 10 runs (236 atoms): 103 to 239 s each on 16 vCPUs (AMD EPYC, Intel Xeon)."]}